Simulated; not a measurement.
{"formula": "Sr2SeS", "space_group": "P4/nmm", "property": "band gap under pressure", "method": {"name": "r²SCAN+rVV10, from cells of slightly less and more volume with the shape and atoms relaxed, at 0 K", "program": "dft", "known_error": "In our tests of r²SCAN on nine mostly stiff crystals without moments, the gap's dE/d ln V was on average 1.0 eV from the measured one and its dE/dP 7 meV per GPa, though a soft crystal's error per GPa can be many times that."}, "notes": ["The remaining notes are on the crystal's structure and ground state.", "The gap in r²SCAN+rVV10 is typically 20 to 30% too narrow, by our tests."], "structure": {"origin_choice": 2, "cell": {"a": 4.339, "c": 12.253}, "sites": [["Sr", "2c", 0.25, 0.25, 0.1206], ["Sr", "2c", 0.25, 0.25, 0.6299], ["Se", "2c", 0.25, 0.25, 0.3735], ["S", "2c", 0.25, 0.25, 0.8769]], "relaxed_in": "r²SCAN+rVV10", "starting_structure": "a calculated one from the Open Quantum Materials Database"}, "values": {"gap_slope_with_pressure_meV_per_GPa": -45.1, "gap_slope_with_log_volume_eV": 2.26, "least_direct_gap_slope_with_log_volume_eV": 2.26, "hydrostatic_bulk_modulus_GPa": 50.1}, "ground_state": {"method": "r²SCAN+rVV10", "program": "dft", "energy_above_hull_meV_per_atom": 9, "band_gap_eV": 2.63, "magnetic_order": "none"}, "notes_on_the_results": {"notes": ["With 2% less and more volume (steps of 0.02 in ln V), and the shape and atoms relaxed, the pressure changes by +1.04 and −0.96 GPa, which is a bulk modulus of 50.1 GPa. Each 1% of volume changes a by 0.33% and c by 0.33%.", "The r²SCAN+rVV10 gap changes by −46 meV when squeezed and by +44 meV when stretched, so dE/d ln V is 2.26 eV and dE/dP is −45.1 meV per GPa.", "The gap stays direct, so the least direct gap has nearly the same slope."]}, "run_times": {"this_property": ["r²SCAN+rVV10 relaxation in a fixed cell, 5 runs (8 atoms, 243 k-points): from 5 s (1 step) to 7 s (3 steps) on 16 vCPUs (Intel Xeon), summing to 30 s.", "r²SCAN+rVV10 single point with band energies, 3 runs (8 atoms, bands at 30 k-points): from 9 s to 10 s (both of those: 36 k-points) on 4 vCPUs (Intel Xeon), summing to 29 s.", "Together these used 9.9 vCPU-minutes."]}}